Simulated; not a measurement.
{"formula": "Mg2CuAu", "space_group": "Fm-3m", "property": "optical response and colour of a metal", "method": {"name": "r²SCAN", "program": "dft", "known_error": "In our tests on 21 metals, its reflectance near 633 nm missed the measured one by 4 percentage points in the median, but by 19 to 28 in copper, TiN and AuAl₂, and in an earlier test by 38 in VN."}, "notes": ["The spectrum is that of independent particles, without local fields or spin–orbit coupling. The free electrons' damping isn't calculated, but taken as 0.1 eV. The transitions between bands are smeared by 0.1 eV, and their lifetimes, which would smooth peaks and dips, are left out.", "A reflectance is a flat surface's at normal incidence, and the colour is that of its mirror reflection in daylight. They and ε are means over polarisations. The film is free-standing and has that mean ε, and the sunlight is AM1.5G. The sphere is far smaller than the wavelength, and a value for a range is a mean over photon energy. The dip is the lowest clear local minimum from 390 to 750 nm, and its place is only rough.", "r²SCAN puts the filled d bands of Cu and Au too high, so any transitions from them begin too low, in a true metal by some tenths of an eV.", "The lowest plasmon is taken as the first energy at which ε₁ rises through zero with an ε₂ under 2, or under 5 if that zero is sharp. The strongest peak of energy loss can lie far higher. Over 8 eV ε₁ often grazes zero, so the plasmon can be many eV wide, and another zero could have counted. Its energy hasn't been tested against measurement."], "values": {"unscreened_plasma_energy_of_free_electrons_eV": 8.38, "lowest_plasmon_eV": 9.39, "interband_onset_eV": null, "reflectance_percent": {"450 nm": 83, "550 nm": 84, "633 nm": 76, "650 nm": 74}, "permittivity_at_633_nm": {"ε1": -23, "ε2": 25}, "dip_in_reflectance": {"wavelength_nm": 670, "reflectance_percent": 72}, "interband_ε2": {"0.5 eV": 27, "0.75 eV": 13, "1 eV": 19, "1.25 eV": 27, "1.5 eV": 20, "2 eV": 23, "3 eV": 4.0, "5 eV": 3.2}, "plasmonic_quality_−ε1/ε2_at_633_nm": 0.91, "colour_CIELAB": {"L*": 93, "a*": -3, "b*": 0, "C*": 3}, "sunlight_absorbed_by_an_opaque_piece_percent": 18, "daylight_through_a_10_nm_film_percent": 21, "absorption_of_a_small_sphere_in_water_um2_per_um3": {"400 to 700 nm": 10, "700 to 1350 nm": 2.8}, "mean_interband_ε2_from_800_to_2500_nm": 20}, "structure": {"cell": {"a": 6.393}, "sites": [["Mg", "8c", 0.25, 0.25, 0.25], ["Cu", "4a", 0, 0, 0], ["Au", "4b", 0.5, 0.5, 0.5]], "relaxed_in": "r²SCAN", "starting_structure": "a calculated one from the Alexandria database"}, "ground_state": {"method": "r²SCAN", "program": "dft", "energy_above_hull_meV_per_atom": 40, "magnetic_order": "none"}, "notes_on_the_results": {"notes": ["With the transitions between bands, the lowest plasmon lies at 9.39 eV, where the mean ε₁ rises through zero and ε₂, with the free electrons' part, is 1.5.", "Up to 8 eV, the mean ε₂ of the transitions between bands has local peaks of 27 at 1.2 eV and 4.3 at 5.3 eV. It is already over 1 at 0.3 eV, the lowest energy that is looked at, so no onset is given. A clear window, in which it stays under 1 just above the plasmon, is looked for only where the plasmon lies under 5 eV.", "Between 0.5 and 5 eV, a small sphere of it in water absorbs with its most prominent peak at 4.24 eV, where its cross-section for each volume is 198 μm² per μm³ and ε is −3.3 + 2.3i. The sphere's plasmon needs ε₁ near −3.5 and a small ε₂."]}, "run_times": {"this_property": ["r²SCAN single point with independent-particle optics (4 atoms, 1,024 k-points, 51 bands, k·p interpolation between the k-points): 21 s on 4 vCPUs (AMD EPYC)."]}}